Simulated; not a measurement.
{"formula": "CoIr2", "space_group": "P-62m", "property": "magnetic ground state among collinear orders", "method": {"name": "r²SCAN", "program": "dft", "known_error": "On metals of V to Ni other than oxides and halides in our tests, it told rightly whether a magnet has a net moment or is an antiferromagnet in 82 of 96, made strong magnets' net moments 14% too large on average, and gave moments to 13 of 22 that have no magnetic order. Its competing phases and elements may have used any of our builds. Put on one zero, their energies agreed within 0.13 meV per atom in nine of ten, but about one magnetic run in fifty ended in another state."}, "notes": ["The moments are spins alone, and a site's is that within a sphere whose radius is about 0.4 of its atom's shortest bond.", "A label such as Co1 counts that element's sites, in the structure's order.", "The values with spin–orbit coupling rest on a further run, with no atom moved and the spins started along c. All the others leave it out.", "r²SCAN puts the magnetic metals Cr, Fe and Co too low in energy beside many of their compounds, so one that has been made can seem unstable, most of all where that element is among its competing phases.", "Plain r²SCAN's moments in the antiferromagnetic metals that we tested were about right where the measured ones are large, but 1 to 2 μB too high where those are about 2 μB or less. Plain r²SCAN also gives moments, small or large, to many metals that have no magnetic order."], "caution": "Some of these results are doubtful; see the notes after them.", "values": {"magnetic_order": "antiferromagnetic", "kind_of_order_is_decided_in_this_method": true, "net_moment_μB_per_formula_unit": 0.0, "site_moments_μB": {"Co1": [1.75, -1.75], "Co2": [1.99, -1.99], "Ir1": [0.31, -0.31, 0.1, -0.1], "Ir2": [0.52, -0.52, 0.12, -0.12]}, "with_spin_orbit": {"sizes_of_spin_moments_μB": {"Co": {"from": 1.72, "to": 1.97}, "Ir": {"from": 0.08, "to": 0.46}}}, "without_it_on_the_same_k_points": {"sizes_of_spin_moments_μB": {"Co": {"from": 1.75, "to": 2.0}, "Ir": {"from": 0.08, "to": 0.51}}}, "list_of_orders": [{"order": "the ground state's order (spins opposed in none of the Co1–Co1 pairs at 2.69 Å, 2/3 of the Co2–Co2 pairs at 4.12 Å and 1/3 of the Co1–Co2 pairs at 4.33 Å)", "energy_meV_per_magnetic_atom": -16.3}, {"order": "spins opposed in none of the Co1–Co1 pairs at 2.69 Å, 2/3 of the Co2–Co2 pairs at 4.12 Å and 2/3 of the Co1–Co2 pairs at 4.33 Å", "energy_meV_per_magnetic_atom": -5.7}, {"order": "spins opposed in none of the Co1–Co1 pairs at 2.69 Å, none of the Co2–Co2 pairs at 4.12 Å and all of the Co1–Co2 pairs at 4.33 Å", "energy_meV_per_magnetic_atom": -5.7}, {"order": "parallel spins", "energy_meV_per_magnetic_atom": 0}, {"order": "spins opposed in all of the Co1–Co1 pairs at 2.69 Å, all of the Co2–Co2 pairs at 4.12 Å and half of the Co1–Co2 pairs at 4.33 Å", "energy_meV_per_magnetic_atom": 55}]}, "structure": {"cell": {"a": 7.138, "c": 2.686}, "sites": [["Co", "1a", 0, 0, 0], ["Co", "2d", "1/3", "2/3", 0.5], ["Ir", "3f", 0.364, 0, 0], ["Ir", "3g", 0.7016, 0, 0.5]], "relaxed_in": "r²SCAN", "starting_structure": "a calculated one from the Alexandria database"}, "ground_state": {"method": "r²SCAN", "program": "dft", "energy_above_hull_meV_per_atom": 86}, "notes_on_the_results": {"notes": ["By their coarse meshes of k-points, the list's energies can be several meV off.", "Another structure of this formula, one from Alexandria in space group Immm, lies 40 meV per atom below the crystal.", "Spins are parallel out to 2.69 Å, and opposed in 2/3 of the Co2–Co2 pairs at 4.12 Å and in 1/3 of the Co1–Co2 pairs at 4.33 Å. The spins form (100) layers 2.1 Å apart, three up and three down.", "This is the lowest state found from ten collinear starts. The list's distances and energies, per Co, are from rougher runs with fewer k-points, on the structure relaxed from parallel spins. With the two compared states relaxed and with the full k-points, this state lies 19.1 meV per Co below parallel spins. The list leaves out further states, from +28 up.", "In its magnetic order, a distortion shifts atoms by up to 0.01 Å, which is averaged out in the structure that is given."]}}